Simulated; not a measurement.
{"formula": "Cu5FeO8", "space_group": "F-43m", "property": "relaxed structure and formation energy", "method": {"name": "r²SCAN+U (U = 3 eV on Cu and 2.5 eV on Fe)", "program": "dft", "known_error": "On oxides, oxysalts and halides of mono- and divalent Cu in our tests, each left out of the fit of its elements' energies, it missed measured formation enthalpies by 0.02 eV per atom on average. Its competing phases and elements may have used any of our builds. Put on one zero, their energies agreed within 0.13 meV per atom in nine of ten, but about one magnetic run in fifty ended in another state."}, "notes": ["A learned potential took the relaxation's first steps, and DFT finished it. No distortion of lower symmetry was looked for, except any that an order of spins or orbitals brings, so the crystal may be unstable against one.", "The hull is built from a list of measured and predicted phases of these elements, in the same method. Most of those were relaxed by a learned potential and then loosely by DFT, which in a few left the potential's cell as it was.", "The energies of the metals with a U, and of O₂, F₂ and Cl₂, each have a shift that is fitted to measured formation enthalpies.", "A label such as Cu1 counts that element's sites, in the structure's order.", "The formation energy is relative to Cu's fitted energy, Fe's fitted energy and O₂'s fitted energy.", "Our list of phases has no other structure of this formula, so none was compared.", "In our tests on ten oxides and oxychlorides of divalent Cu, the gap in r²SCAN with a U missed measured ones by 0.4 eV on average, and was from 1.0 too narrow to 0.4 too wide.", "r²SCAN+U can choose the wrong magnetic order, or give one to a crystal that really has none.", "Where Cu is beyond divalent, the gap and the moments can be false: r²SCAN with a U gave both to LaCuO₃, whose films are paramagnetic metals (Wang et al., arXiv:2504.07369, 2025)."], "caution": "Some of these results are doubtful; see the notes after them.", "values": {"formation_energy_eV_per_atom": -0.801, "energy_above_hull_meV_per_atom": 84, "band_gap_eV": 0.14, "gap_is_direct": false, "least_direct_gap_eV": 0.47, "density_g_per_cm3": 5.9, "volume_Å3_per_atom": 10.08, "magnetic_order": "ferrimagnetic", "kind_of_order_is_decided_in_this_method": true, "net_moment_μB_per_formula_unit": 3.0, "dimensions_of_bonding": 3, "is_polar": false, "nearest_neighbours_Å": {"Fe–O": 1.89, "Cu–O": 1.95}, "neighbours": {"Cu1": "4 O at 1.95 Å [CuO₄ tetrahedron]", "Cu2": "6 O (3 at 1.97 and 3 at 2.02 Å) [CuO₆ octahedron, angles 85 to 94°]", "Fe": "4 O at 1.89 Å [FeO₄ tetrahedron]", "O1": "1 Fe at 1.89 Å and 3 Cu at 2.02 Å", "O2": "4 Cu (1 at 1.95 and 3 at 1.97 Å)"}, "shortest_distances_of_other_pairs_Å": {"Cu–Cu": 2.9, "Cu–Fe": 3.43}, "lowest_mixture_of_other_formulas": [{"formula": "CuO", "space_group": "C2/c", "share_of_atoms": 0.714, "formation_energy_eV_per_atom": -0.813, "structure_is_from": "the Materials Project"}, {"formula": "Fe2O3", "space_group": "R-3c", "share_of_atoms": 0.179, "formation_energy_eV_per_atom": -1.703, "structure_is_from": "the Materials Project"}, {"formula": "O2", "share_of_atoms": 0.107}], "energy_above_that_mixture_meV_per_atom": 84}, "structure": {"cell": {"a": 8.265}, "sites": [["Cu", "4a", 0, 0, 0], ["Cu", "16e", 0.626, 0.626, 0.626], ["Fe", "4c", 0.25, 0.25, 0.25], ["O", "16e", 0.3818, 0.3818, 0.3818], ["O", "16e", 0.864, 0.864, 0.864]], "relaxed_in": "r²SCAN+U (U = 3 eV on Cu and 2.5 eV on Fe)", "before_relaxation": {"source": "a calculated one from the Alexandria database", "space_group": "F-43m", "cell": {"a": 8.381}, "sites": [["Cu", "4a", 0, 0, 0], ["Cu", "16e", 0.6257, 0.6257, 0.6257], ["Fe", "4c", 0.25, 0.25, 0.25], ["O", "16e", 0.383, 0.383, 0.383], ["O", "16e", 0.8655, 0.8655, 0.8655]]}}, "notes_on_the_results": {"notes": ["Through its 4 O, Cu1 shares corners with 12 Cu (Cu–O–Cu 122°). Through its 6 O, Cu2 shares edges with 6 Cu, and corners with 3 Cu (Cu–O–Cu 122°) and 3 Fe. Through its 4 O, Fe shares corners with 12 Cu.", "The relaxed crystal is itself among the listed phases, one from Alexandria.", "Occupations of the d shells' natural orbitals, out of 1 for each spin, with U = 3 eV on Cu and 2.5 eV on Fe: Cu1, majority 1.00 × 2, 0.99 × 3 and minority 0.97 × 2, 0.87 × 3; Cu2, majority 1.00 × 3, 0.99 × 2 and minority 0.99 × 3, 0.58 × 2; Fe, majority 0.99 × 2, 0.98 × 3 and minority 0.21 × 3, 0.13 × 2.", "The electrons with a U may settle in several states, and this is the lowest that a search found in this cell.", "The band gap is indirect, from Γ to a point near k = (0.89, 0, 0). Both edges of the gap belong to the minority spin. The least direct gap within one spin lies at a point near k = (0.81, 0, 0). Here k is in the reciprocal axes of the conventional cell."]}, "run_times": {"relaxation_and_ground_state": ["The learned potential PET-OMat, first guess at the structure, which DFT may not use (14 atoms): 12 s on 4 vCPUs (Intel Xeon).", "r²SCAN+U single point, 21 runs: from 4 s (14 atoms, 5×5×5 k-mesh, light settings) to 85 s (14 atoms, 4×4×4 k-mesh, spin-polarised) on 4 vCPUs, summing to 7.3 min.", "r²SCAN+U search for the lowest filling of the orbitals, 2 runs (14 atoms, 16 k-points, spin-polarised, light settings): 7 to 21 s each on 4 vCPUs (Intel Xeon).", "r²SCAN+U relaxation, 2 runs (14 atoms, 5×5×5 k-mesh, spin-polarised, 5 steps): 24 to 74 s each on 4 vCPUs.", "r²SCAN+U single point, 2 runs (spin-polarised, light settings): 20 s (14 atoms, 5×5×5 k-mesh) and 84 s (28 atoms, 64 k-points) on 4 vCPUs (Intel Xeon).", "r²SCAN+U single point, 2 runs (28 atoms, 64 k-points, spin-polarised, light settings): 16 to 17 s each on 16 vCPUs (AMD EPYC).", "r²SCAN+U single point with band energies, 3 runs (14 atoms, 7×7×7 k-mesh, spin-polarised): from 16 s (bands at 12 k-points) to 25 s (bands at 50 k-points) on 4 vCPUs, summing to 61 s.", "Together these used 58 vCPU-minutes."]}}